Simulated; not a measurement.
{"formula": "Ag3TaTe4", "space_group": "P-43m", "property": "Bader charges", "method": {"name": "r²SCAN+rVV10, with Bader's analysis of the density", "program": "our DFT code", "known_error": "In our tests on over 100 crystals, our DFT code's and VASP's mean charges of an element differed by 0.01 e in the median, and by about 0.3 e at most, in perchlorates, where our DFT code's match a calculation with all the electrons."}, "notes": ["A Bader charge is not an oxidation state: in a salt it's usually smaller, and in an alloy it also counts how the atoms share the space.", "Our own script averages the atoms' charges, and gives any maximum of the density on a bond between two like atoms of a non-metal or metalloid to those atoms.", "The values leave out spin–orbit coupling.", "The remaining notes are on the crystal's structure and ground state.", "r²SCAN+rVV10 puts Cu's and Ag's filled d levels too high, so such a compound's gap is typically 0.6 to 1.1 eV too narrow, and can close.", "With spin–orbit coupling a gap in r²SCAN+rVV10 is usually too narrow, so it needn't be nearer the real one than the gap without."], "structure": {"cell": {"a": 6.352}, "sites": [["Ag", "3c", 0, 0.5, 0.5], ["Ta", "1b", 0.5, 0.5, 0.5], ["Te", "4e", 0.2548, 0.2548, 0.2548]], "relaxed_in": "r²SCAN+rVV10", "starting_structure": "a calculated one, made by putting other elements into a structure from the Materials Project or the Crystallography Open Database and relaxing it with the learned potential PET-OMat"}, "values": {"mean_charges_e": {"Ag": 0.05, "Ta": 1.4, "Te": -0.39}, "mean_basin_volumes_Å3": {"Ag": 23.6, "Ta": 17.6, "Te": 42.0}}, "ground_state": {"method": "r²SCAN+rVV10", "program": "our DFT code", "energy_above_hull_meV_per_atom": 0, "magnetic_order": "none"}, "notes_on_the_results": {"notes": ["The remaining notes are on the crystal's structure and ground state.", "The crystal's relaxation began in space group Cmm2 with 8 atoms in the primitive cell, and ended within 0.03 Å of the higher symmetry of space group P-43m."]}, "run_times": {"this_property": ["Our DFT code, r²SCAN+rVV10 single point with Bader charges (8 atoms, 144 k-points): 35 s on 4 vCPUs (AMD EPYC)."]}}